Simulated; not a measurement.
{"what": "Modifying a surface, as before an etch: added Br, on bare Mo(211)", "coverage": "1 Br atom in the cell, which is 1.0 per nm², or 1/8 for each (1×1) cell of the unreconstructed face", "series": "The coverage changes, through 1, 2, 4, 6, 8, 12 and 16 in the cell.", "method": "Plane-wave PAW DFT in our DFT code, with a smooth cutoff centred on 570 eV, a shifted 3×4 mesh, a dipole correction, and Gaussian smearing of 0.2 eV, extrapolated to zero. Slabs and gases were relaxed in r²SCAN+rVV10. RPBE and rev-vdW-DF2 are single points on the r²SCAN+rVV10 structures and lattice, and of those only rev-vdW-DF2 has dispersion. The cell keeps the untreated lattice, so a modified layer can be strained. Energies have no zero-point, thermal or spin–orbit terms, and none is a barrier. Each slab's energy had a search for lower electronic states, spin-polarised ones included. Each gas is the lowest of a few shapes, in each functional's own lowest spin, which needn't be the measured ground state.", "starting_surface": "Mo₆₄, over 96.8 Å². The slab was cut from the bulk crystal, with 8 atomic layers. The lowest 3 are held at the bulk's places.", "search": "Basin hopping with short anneals, on the learned potentials PET-MAD-XS and PET-MAD-S (1.6), which have no spin, tried 4,453 structures, with the added atoms on the surface, in its bonds and beneath it. The lowest structures with other added elements were also tried here, first on a learned potential. The surface's own atoms could move, but none was added or lost. A structure didn't count if a molecule had come off, if two like added atoms had bonded, if one lay among the held atoms, or if it stood over 6 Å above the starting top. DFT calculated 2 of them and relaxed 1, with PET-MAD-S choosing the optimiser's steps. The lowest in this cell needn't be the real surface's form, nor one that it can reach.", "known_errors": "This kind's check against measurements passed for structures, and missed for energies and levels. In r²SCAN+rVV10, 25 bond lengths of adatoms on metals, Si and Ge were off by a mean 1.3% (0.03 Å), and the commonest site was right in all 30 layers, though for I on Ni(100) the lowest structure was a rebuilt one, and not the measured overlayer. It overbound H, O, Cl and I on metals by a mean 12% of the bond to the free atom (0.41 eV in 14 cases, against a mark of 8%), and by 28% in the four with a halogen. On those 14, rev-vdW-DF2 erred by 12% and RPBE by 5%. They take the lowest calculated coverage, which can be below the measured one. In r²SCAN+rVV10, eight changes of a work function, ionisation energy or electron affinity were off by a mean 38% (0.51 eV, against a mark of 25%), and 11 of 12 measured signs were right. The largest error was 87% (2.6 eV), for O on diamond, where the search found a rebuilt layer that the real surface needn't have. Against nine measured enthalpies of reactions among main-group gases, the bare electronic energies were off by a mean 2% (0.16 eV) in r²SCAN+rVV10, 8% in RPBE, 5% in rev-vdW-DF2 and 2% in HSE06. Against four of tungsten's fluorides, which also lack spin–orbit coupling, r²SCAN+rVV10 overbound by a mean 7% (0.9 eV). Removal energies haven't been checked against measurements, and aren't etch rates. They can jump by several eV between coverages, with how well the hole heals. Of about 1,600 whose remaining atoms another calculation also reached, a fifth were over 10% lower with the rest in its lowest known form. RPBE's removal energies can be far below the others'. In one test each on Si, TiN and HfO₂, relaxing the slabs in RPBE at its own volume raised them by 1, 5 and 19% (up to 0.65 eV), which closed under a fifth of that difference. A second search, twice as hard and from another seed, ended over 0.05 eV a cell above or below the first in 3 of 78 plain overlayers, and in 33 of 76 rebuilt layers. Those 33 differed by a median 3% of the mean reaction energy (0.04 eV), and four by over 10%. On the same structures and one k-point, VASP differed from our DFT code by a mean 0.7% in both 173 reaction energies (0.01 eV) and 100 removal energies (0.03 eV).", "doubts": ["Some of these results are doubtful; see the notes after them."], "lowest_structure_in_r²SCAN+rVV10": "The added atoms lie on the surface, and break none of its back bonds.", "reaction_energies_eV (negative is downhill)": [{"reaction": "1/2 Br₂(g) → Br(surface)", "mean_from_the_starting_surface": {"r²SCAN+rVV10": -3.26, "RPBE": -2.65, "rev-vdW-DF2": -3.0}, "methods_on_its_sign": "they agree"}, {"reaction": "Br(g) → Br(surface)", "mean_from_the_starting_surface": {"r²SCAN+rVV10": -4.42, "RPBE": -3.77, "rev-vdW-DF2": -4.24}, "methods_on_its_sign": "they agree"}, {"reaction": "HBr(g) → Br(surface) + 1/2 H₂(g)", "mean_from_the_starting_surface": {"r²SCAN+rVV10": -2.73, "RPBE": -2.18, "rev-vdW-DF2": -2.56}, "methods_on_its_sign": "they agree"}], "taking_off_an_atom": {"about": "The energy to take one atom of the surface into the gas, alone or with ligands from within 5 Å. PET-MAD-S ranked up to 12 unlike atoms that have enough within that reach, mostly with only their own and the nearest others, and DFT relaxed what the easiest of those left behind. That had no further search, so each value is an upper bound on its reaction's energy in this cell. A lone atom was taken from a modified site. Bonds and moves are net changes, since a like atom can drop into the hole. Only these products were tried.", "from_this_surface": [{"leaves_as": "Mo(g)", "its_unpaired_electrons_in_r²SCAN+rVV10": 6, "energy_eV": {"r²SCAN+rVV10": 7.08, "RPBE": 6.67, "rev-vdW-DF2": 7.73}, "methods_on_the_sign": "they agree", "bonds_cut": {"Mo–Mo": 5, "Mo–Br": 1}, "net_bonds_gained_by_the_rest": {"Mo–Br": 1}, "atoms_tried": 2, "largest_move_of_the_rest_Å": 1.39, "doubts": ["Some of these results are doubtful; see the notes after them."], "notes_on_the_results": {"doubts": ["It's magnetic in r²SCAN+rVV10 (1.5 μB over all atoms) but hardly or not at all in RPBE, so that may be r²SCAN's known excess of magnetism.", "In r²SCAN+rVV10 the program warned of: unconfirmed state.", "In RPBE the program warned of: unconfirmed state.", "In rev-vdW-DF2 the program warned of: unconfirmed state."]}}], "from_the_starting_surface": [{"leaves_as": "Mo(g)", "its_unpaired_electrons_in_r²SCAN+rVV10": 6, "energy_eV": {"r²SCAN+rVV10": 7.0, "RPBE": 6.47, "rev-vdW-DF2": 7.65}, "methods_on_the_sign": "they agree", "bonds_cut": {"Mo–Mo": 5}, "atoms_tried": 3, "largest_move_of_the_rest_Å": 0.06, "doubts": ["Some of these results are doubtful; see the notes after them."], "notes_on_the_results": {"doubts": ["It's magnetic in r²SCAN+rVV10 (1.6 μB over all atoms) but hardly or not at all in RPBE, so that may be r²SCAN's known excess of magnetism.", "In r²SCAN+rVV10 the program warned of: unconfirmed state.", "In RPBE the program warned of: unconfirmed state.", "In rev-vdW-DF2 the program warned of: unconfirmed state."]}}]}, "the_modified_layer": {"about": "All in r²SCAN+rVV10, as means over each group. For the surface's own atoms, two numbers are the values before and after the modification. Bonds are judged by distance. A back bond joins two of the starting surface's atoms, other than H and terminal groups, and counts as broken once it's 25% longer or another atom has gone into it. ICOHP (more negative for a stronger covalent bond, and not a bond energy) and the bond order ICOBI come from our DFT code's own, still provisional projection, and compare only between bonds of the same elements. Bader's charges are left out where their basins are in doubt. Löwdin's depend on the projection, and show only trends.", "added_atoms": [{"atoms": "1 Br, bonded to 2 Mo", "height_over_those_Å": 2.19, "Bader_charge_e": -0.57, "Löwdin_charge_e": -0.27, "Br–Mo": {"length_Å": 2.603, "ICOHP_eV": -2.54, "ICOBI": 0.41}}], "lowest_and_highest_added_atom_over_the_starting_top_Å": [2.26, 2.26], "mean_distance_to_the_nearest_like_added_atom_Å": {"Br": 8.89}, "the_surface's_atoms": [{"atoms": "2 Mo, bonded to 1 Br of the added atoms", "rise_Å": 0.07, "Bader_charge_e": [-0.16, 0.1], "change_of_Löwdin_charge_e": 0.11, "back_bonds_an_atom": {"before": 5.0, "kept": 5.0}, "kept_back_bonds": {"to": "Mo", "length_Å": [2.644, 2.673], "ICOHP_eV": [-2.58, -2.39], "ICOBI": [0.743, 0.683]}}], "broken_back_bonds_in_the_cell": 0, "the_cell's_net_and_summed_absolute_moments_μB": {"before": [0.0, 1.5], "after": [0.05, 1.3], "note": "1.2 of that last sum lies on the held atoms at the slab's back, and not in the modified layer."}}, "levels_eV": {"work_function_before_and_after": {"r²SCAN+rVV10": [4.2, 4.36], "RPBE": [3.93, 4.11], "rev-vdW-DF2": [4.35, 4.49]}, "its_change": {"r²SCAN+rVV10": 0.16, "RPBE": 0.18, "rev-vdW-DF2": 0.14}}, "other_structures": {"others_that_r²SCAN+rVV10_relaxed_to_within_0.01_to_0.2_eV_a_cell": 0}, "structure": {"about": "Relaxed in r²SCAN+rVV10, in Cartesian Å, and without its 32 deepest atoms.", "cell": [[10.891, 0.0, 0.0], [0.0, 8.893, 0.0], [0.0, 0.0, 28.0]], "added": ["Br 4.98 8.87 13.05"], "others": ["Mo 3.58 8.89 10.87", "Mo 6.39 8.89 10.84", "Mo 9.05 0.00 10.79", "Mo 0.93 8.89 10.78", "Mo 9.05 4.45 10.78", "Mo 6.32 4.45 10.78", "Mo 0.88 4.45 10.77", "Mo 3.61 4.45 10.76", "Mo 7.25 2.21 9.71", "Mo 7.25 6.68 9.71", "Mo 9.97 2.21 9.71", "Mo 9.97 6.68 9.71", "Mo 1.82 2.21 9.70", "Mo 1.82 6.68 9.70", "Mo 4.52 2.20 9.70", "Mo 4.52 6.69 9.69", "Mo 5.50 0.00 8.43", "Mo 8.23 0.00 8.41", "Mo 0.07 4.45 8.41", "Mo 2.79 4.45 8.41", "Mo 8.24 4.45 8.41", "Mo 5.52 4.45 8.41", "Mo 0.07 0.00 8.41", "Mo 2.75 0.00 8.37", "Mo 6.38 2.22 7.16", "Mo 3.66 2.22 7.16", "Mo 3.66 6.67 7.16", "Mo 6.38 6.67 7.16", "Mo 9.10 2.22 7.15", "Mo 9.10 6.67 7.15", "Mo 0.93 2.23 7.15", "Mo 0.93 6.66 7.15"]}, "notes_on_the_results": {"doubts": ["It's magnetic in r²SCAN+rVV10 (1.3 μB over all atoms) but hardly or not at all in RPBE, so that may be r²SCAN's known excess of magnetism.", "Of the starting surface: It's magnetic in r²SCAN+rVV10 (1.5 μB over all atoms) but hardly or not at all in RPBE, so that may be r²SCAN's known excess of magnetism."]}, "run_times": ["r²SCAN+rVV10 relaxation of the starting surface in our DFT code, with other functionals' single points (64 atoms): 2,673 s on 32 vCPUs (AMD EPYC).", "r²SCAN+rVV10 relaxations of a gas in our DFT code, with other functionals' single points, 5 runs (1 to 2 atoms): 29 to 924 s each on 8 vCPUs (AMD EPYC).", "relaxations with the treatment undone, on the learned potential PET-MAD-S (1.6): 40 s on 32 vCPUs (AMD EPYC 9755).", "r²SCAN+rVV10 relaxations of the surfaces that products leave behind, in our DFT code, with other functionals' single points, 2 runs (63 to 64 atoms): 2,198 to 11,941 s each on 32 vCPUs (AMD EPYC, Intel Xeon).", "basin hopping on the learned potentials PET-MAD-XS and PET-MAD-S (1.6), 2 runs (65 atoms): 509 to 537 s each on 16 vCPUs (AMD EPYC, Intel Xeon).", "r²SCAN+rVV10 relaxations of a coverage's candidates in our DFT code, with other functionals' single points (65 atoms): 3,160 s on 32 vCPUs (AMD EPYC).", "relaxations with a learned potential, and not DFT, 2 runs (65 atoms): 1 s each on one shared H100."]}